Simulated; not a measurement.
{"formula": "NaNdTiO4", "space_group": "P4/nmm", "property": "point defect", "of": {"defect": "Nb on Ti's site"}, "method": {"name": "HSE06 supercell at one k-point, with the atoms held where r²SCAN left them after a search in PBEsol, and corrected for its size", "program": "VASP 6.6.1, with our DFT code for the band gap and the permittivities, and pydefect 0.10.1 for the correction"}, "notes": ["Charges from +1 to −1 were calculated, in a supercell of 112 atoms whose images lie 10.5 Å apart. There, at one mean-value k-point, away from Γ, VASP relaxed ten defect structures with PBEsol, and then, with r²SCAN, the best at each charge that the defect held. A relaxation stops, often at its first step in the second functional, once it is predicted to gain under 4 meV more in the first or 8 meV in the second, and that gain is counted. One that runs out of steps may have up to 50 meV left. The size correction (after Kumagai and Oba) uses a static permittivity of 11 to 29 by axis.", "VASP then ran HSE06 on four of the defect's structures and on the perfect cell, with the atoms held. Those are the states that were stable in r²SCAN or might become so, with any other spin that lay lowest in PBEsol but that neither of the two could hold, and the hybrid hasn't tested any other charge. The valence-band top is the perfect cell's highest level, moved by r²SCAN's step from its k-point to the true top, and the gap of 4.3 eV is HSE06's by our DFT code. The 4f electrons of Nd are held in the core, so any band edge, level or trapping that they would bring is left out.", "The remaining notes are on the crystal's structure and ground state.", "Nd is calculated as trivalent, with its 4f electrons held in the core, so their moment and levels are left out. Its PAW file is pslibrary's, regenerated with an added f projector that was set by agreement with VASP.", "The gap in r²SCAN is usually too narrow, but the 4f levels that are left out, above all Pr's and Tb's, can really lie inside a wide gap, and make the real one narrower still."], "caution": "Some of these results are doubtful; see the notes after them.", "structure": {"origin_choice": 2, "cell": {"a": 3.722, "c": 13.024}, "sites": [["Na", "2c", 0.25, 0.25, 0.0825], ["Nd", "2c", 0.25, 0.25, 0.3912], ["Ti", "2c", 0.25, 0.25, 0.773], ["O", "2c", 0.25, 0.25, 0.5704], ["O", "2c", 0.25, 0.25, 0.9071], ["O", "4f", 0.75, 0.25, 0.2645]], "relaxed_in": "r²SCAN", "starting_structure": "a calculated one from the Materials Project"}, "values": {"stable_charges": null, "transition_levels": null}, "ground_state": {"method": "r²SCAN", "program": "our DFT code", "energy_above_hull_meV_per_atom": 0, "magnetic_order_without_4f_moments": "none"}, "notes_on_the_results": {"notes": ["The perfect crystal gains by a distortion that a defect or a carrier set off in another calculation, so it is probably unstable at 0 K, and these numbers are for the undistorted form.", "Its levels in HSE06 aren't settled, since not every run finished soundly.", "Counting from the valence-band top, the study from r²SCAN's energies, in the same gap, has (+1/0) at 3.72 eV; (0/−1) unsettled at 4.09 eV. That study's energy at a charge of 0 isn't plain r²SCAN's, whose self-interaction tends to spread a carrier. The trapped electron's energy is taken from its orbital, as calculated in the same structure without that carrier. Not all of that study's levels are settled.", "These further numbers aren't settled. By HSE06's own states, at +1 and 0, (+1/0) lies 0.43 eV below the conduction-band bottom."], "on_the_method": {"known_error": "Twenty donors' levels were 0.13 eV from measured ones on average, but the eight deeper than 0.1 eV were 0.3 off and the worst 1.2."}}, "run_times": {"this_property": ["Our DFT code, r²SCAN single point (14 atoms, 50 k-points): 7 s on 4 vCPUs (AMD EPYC).", "Our DFT code, HSE06 single point with band energies (14 atoms, 36 k-points, bands at 1 k-point): 48 s on 16 vCPUs (AMD EPYC).", "Our DFT code, r²SCAN single point with band energies (14 atoms, 128 k-points, bands at 4 k-points): 8 s on 4 vCPUs (AMD EPYC).", "Our DFT code, r²SCAN DFPT Γ-point phonons, permittivity and Born charges with their ground state (14 atoms, 50 k-points, 144-point k-mesh for the field's response in a reduced basis, 288-point k-mesh for the sum of the electric susceptibility): 3.0 min on 16 vCPUs (AMD EPYC).", "pydefect, finite-size charge corrections, 18 runs: 2 to 6 s each on 4 vCPUs, summing to 68 s.", "Its runs, timed or not, include those on the perfect crystal, and the semilocal search for the defect's structures."]}}